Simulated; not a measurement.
{"formula": "C15H19CuN3O2", "space_group": "P-1", "property": "orbital make-up of the electronic states", "method": {"name": "r²SCAN+rVV10, with Löwdin's projections of the states", "program": "our DFT code", "known_error": "In our tests on 61 crystals, our DFT code and VASP agreed within 0.05 eV on a centre and 1 point on a share nine times in ten, but another choice of orbitals often changes a share by 10 to 60% of itself, and typically moves a centre by 0.1 eV, or by 0.3 for an early metal's d and 0.7 for a metal's p."}, "notes": ["Our DFT code projects the states on free atoms' orbitals, made orthogonal by Löwdin's method, and our own script averages over energy, so counts and shares are approximate.", "A shell's centre is the mean energy of the middle 80% of its filled states, over all its element's atoms, and its marks are the means around their 10% and 90% points. Its count includes its share of the bonds, so a formally empty shell has one too.", "What a shell has below the lowest energy that is counted, as in the 2s bands of N, O and F, is left out, so its count can be short.", "Energies are from the valence-band top, and states are counted down to −12 eV. A shell may have gaps between its marks, so its centre is a mean and needn't be a level. Weight in a distant band can pull a mark far out, and the centre too.", "The shares of the highest filled and the lowest empty state are means over any states that are degenerate with them. Those within 0.3 eV can differ, since a flatter band nearby can outweigh that state.", "The rest of the states lies in shells that aren't named, such as most elements' outer s, or in no orbital, as between the atoms. Most metals' empty p shells aren't projected on, so their neighbours' counts and shares take in part of that weight.", "The remaining notes are on the crystal's structure and ground state.", "r²SCAN binds monovalent Cu in oxides too weakly against divalent Cu and the metal, by about 0.1 eV for each Cu atom in our test against measurement. So it makes Cu₂O unstable against CuO and Cu, though the real one is stable.", "Without a U, the gap in r²SCAN+rVV10 of a compound with moments on an open d shell can be several times too narrow.", "r²SCAN+rVV10 can choose the wrong magnetic order, or give one to a crystal that really has none."], "structure": {"cell": {"a": 7.541, "b": 9.36, "c": 10.299, "alpha": 91.84, "beta": 108.12, "gamma": 100.06}, "sites": [["N", "2i", 0.0934, 0.2846, 0.425], ["N", "2i", 0.232, 0.4998, 0.6101], ["N", "2i", 0.2341, 0.3884, 0.2414], ["H", "2i", 0.0324, 0.913, 0.7013], ["H", "2i", 0.0614, 0.7234, 0.9836], ["H", "2i", 0.0716, 0.9093, 0.957], ["H", "2i", 0.0572, 0.6681, 0.2329], ["H", "2i", 0.1065, 0.4999, 0.8184], ["H", "2i", 0.1298, 0.758, 0.759], ["H", "2i", 0.1159, 0.1856, -0.0072], ["H", "2i", 0.1554, 0.8491, 0.3754], ["H", "2i", 0.1334, 0.9409, 0.5214], ["H", "2i", 0.1885, 0.3342, 0.8434], ["H", "2i", 0.2314, 0.0263, 0.2262], ["H", "2i", 0.2713, 0.8029, 0.5412], ["H", "2i", 0.2795, 0.4088, 0.0554], ["H", "2i", 0.3672, 0.1633, 0.3625], ["H", "2i", 0.3645, -0.0185, 0.7782], ["H", "2i", 0.3904, 0.6142, 0.9722], ["H", "2i", 0.3999, 0.1721, 0.2012], ["H", "2i", 0.4205, 0.0972, 0.5789], ["H", "2i", 0.4562, 0.1264, 1.0043], ["Cu", "2i", 0.2709, 0.4596, 0.4296], ["C", "2i", 0.0032, 0.2048, 0.2921], ["C", "2i", 0.0249, 0.2775, 0.5262], ["C", "2i", 0.025, 0.1955, 0.0556], ["C", "2i", 0.0849, 0.3885, 0.7737], ["C", "2i", 0.1146, 0.3903, 0.6378], ["C", "2i", 0.142, 0.836, 0.4766], ["C", "2i", 0.1393, 0.2333, 0.207], ["C", "2i", 0.3, 0.4606, 0.1569], ["C", "2i", 0.2937, 0.1422, 0.2522], ["C", "2i", 0.3967, 0.6102, 0.1827], ["C", "2i", 0.4333, 0.678, 0.071], ["C", "2i", 0.4286, 0.0962, 0.7893], ["C", "2i", 0.454, 0.6917, 0.3141], ["C", "2i", 0.4601, 0.1598, 0.6774], ["C", "2i", 0.4808, 0.1772, 0.9167], ["O", "2i", 0.3226, 0.6057, 0.6992], ["O", "2i", 0.434, 0.6384, 0.4254]], "relaxed_in": "r²SCAN+rVV10", "starting_structure": "a measured one from the Crystallography Open Database"}, "values": {"filled_shells": {"N 2p": {"electrons_per_atom": 3.3, "centre_eV": -5.74, "lower_mark_eV": -9.4, "upper_mark_eV": -1.6}, "H 1s": {"electrons_per_atom": 0.7, "centre_eV": -6.41, "lower_mark_eV": -9.8, "upper_mark_eV": -4.3}, "Cu 3d": {"electrons_per_atom": 9.3, "centre_eV": -2.89, "lower_mark_eV": -5.2, "upper_mark_eV": -1.6}, "C 2p": {"electrons_per_atom": 2.8, "centre_eV": -6.18, "lower_mark_eV": -9.8, "upper_mark_eV": -2.8}, "O 2p": {"electrons_per_atom": 4.6, "centre_eV": -4.4, "lower_mark_eV": -8.5, "upper_mark_eV": -0.9}}, "shares_within_0.3_eV_of_the_valence_band_top_percent": {"O 2p": 28, "N 2p": 27, "Cu 3d": 24, "C 2p": 9, "H 1s": 3, "the rest": 11}, "shares_within_0.3_eV_of_the_conduction_band_bottom_percent": {"Cu 3d": 28, "N 2p": 26, "C 2p": 18, "O 2p": 15, "H 1s": 3, "the rest": 9}, "shares_of_the_highest_filled_state_percent": {"O 2p": 28, "N 2p": 27, "Cu 3d": 23, "C 2p": 9, "H 1s": 3, "the rest": 10}, "shares_of_the_lowest_empty_state_percent": {"Cu 3d": 31, "N 2p": 25, "O 2p": 16, "C 2p": 14, "H 1s": 3, "the rest": 9}}, "ground_state": {"method": "r²SCAN+rVV10", "program": "our DFT code", "energy_above_hull_meV_per_atom": 210, "magnetic_order": "antiferromagnetic"}, "notes_on_the_results": {"notes": ["The remaining notes are on the crystal's structure and ground state.", "Its volume ends 6% smaller than in the measured structure from which it began. The calculation leaves out thermal and zero-point expansion."]}, "run_times": {"this_property": ["Our DFT code, r²SCAN+rVV10 single point with density of states (80 atoms, 36 k-points, 288-point k-mesh for the density of states, spin-polarised): 40 min on 16 vCPUs (Intel Xeon)."]}}